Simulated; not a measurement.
{"material": "amorphous Zr₇₄Si₂₆ oxide", "family": "optical oxide films and glasses", "design": {"base": "Zr", "second": "Si", "second_percent": 26, "third": null, "third_percent": 0, "fourth": null, "fourth_percent": 0}, "nominal_atomic_percent": {"O": 66.67, "Si": 8.67, "Zr": 24.67}, "method": "One cell of this glass, which learned potentials quenched from the melt and DFT then relaxed. One cell's values scatter about the glass's. Springs kept the hot anions from pairing. So fast a quench leaves more disorder than a real glass has, and the composition may really crystallise or unmix. VASP then calculated the cells in r²SCAN+rVV10 at one k-point, without spin. A cell counts as relaxed if no force is over 0.15 eV/Å. A learned potential proposes how the ions follow a strain or a field, and directions in which it slides are pinned. That can leave one cell's modulus a fifth too high. The moduli are Voigt's averages, an upper bound. Neighbours are counted within 1.32 times the cation's usual distance to its three nearest anions, and their means are over the cations. The mean bond length averages each kind of bond's median. The formation energy is from the elements' crystals and molecules, whose runs had their own cutoff and k-meshes, with no correction. The electrons' responses are plain r²SCAN's. The spectrum is of independent electrons on a finer mesh, with the empty bands raised by HSE06's shift. Tauc's line is fitted where α is 30,000 to 200,000 per cm, and no gap is given where it ends well below the cells' lowest transitions. The index is at 633 nm, from ε∞ in a finite field, with that spectrum's dispersion.", "check_against_measurements": {"summary": "Against measurements on dense films and bulk glasses of oxides and oxynitrides, this method's mean error, and its root-mean-square error in a change, were: density 1% low and 5% (45 cases); Young's modulus 18% low and 21% (29 cases); index 1% high and 3% (34 cases); dielectric constant κ 3% low and 37% (76 cases); Tauc gap 13% low and 23% (31 cases, and 1 with no value). Over amorphous materials of all sorts, they were 1% high and 2% for 50 bond lengths, and 1% high and 13% for 53 coordination numbers. No formation energy or thermal conductivity was compared.", "properties": {"density": {"bar": "met", "least_change_taken_as_resolved": "12%"}, "Young's modulus": {"bar": "missed, with an error in a change of 21% (23% among films), against a bar of 11% and 64% for predicting no change", "least_change_taken_as_resolved": "26%"}, "refractive index": {"bar": "missed, with an error in a change of 4.1% among films, against a bar of 3.5% and 19% for predicting no change", "least_change_taken_as_resolved": "7%"}, "dielectric constant κ": {"bar": "missed, with an error in a change of 37% (45% among films), against a bar of 15% and 90% for predicting no change", "least_change_taken_as_resolved": "57%"}, "Tauc gap": {"bar": "missed, with an error in a change of 23%, against a bar of 9% and 39% for predicting no change", "least_change_taken_as_resolved": "26%"}, "mean bond length": {"bar": "missed, with an error in a change of 2.7% among films, against a bar of 2% and 22% for predicting no change", "least_change_taken_as_resolved": "4%"}, "mean coordination number": {"bar": "missed, with an error in a change of 13% (15% among films), against a bar of 10% and 69% for predicting no change", "least_change_taken_as_resolved": "17%"}}}, "known_limit": "In the comparison with measurements, five of nine films with much La or Zr had a calculated κ of 1.6 to 1.8 times the measured one, though two of LaLuO₃ had a third too little. So a rise in κ that comes from adding either may not be real.", "atoms_in_the_cell": {"O": 68, "Si": 9, "Zr": 25}, "density_g_per_cm3": 4.74, "youngs_modulus_gpa": 101.904, "mean_coordination": 5.765, "mean_bond_length_angstrom": 2.039, "formation_energy_ev_per_atom": -3.45, "static_dielectric_constant": 17.537, "refractive_index": 2.032, "tauc_gap_ev": 5.163, "bulk_modulus_gpa": 111.24, "shear_modulus_gpa": 37.817, "electronic_dielectric_constant": 4.003, "hse06_gap_between_levels_at_gamma_ev": 4.545, "failures": [], "structure_from_the_learned_potential": {"cubic_cell_side_angstrom": 10.847, "positions_angstrom": {"O": [[8.736, 6.631, 4.184], [9.395, 4.347, 10.389], [8.767, 4.137, 7.87], [3.382, 7.51, 4.071], [9.249, 3.636, 2.572], [5.503, 2.084, 4.165], [3.009, 8.671, 10.329], [9.446, 4.055, 5.498], [3.369, 2.292, 5.587], [2.373, 0.321, 8.86], [1.358, 2.582, 0.068], [6.373, 10.807, 10.05], [1.045, 0.164, 3.72], [6.868, 5.712, 9.072], [4.216, 6.124, 8.564], [1.471, 5.884, 5.429], [4.144, 0.946, 10.7], [4.85, 3.703, 2.096], [0.364, 6.483, 3.25], [0.976, 4.318, 8.968], [0.657, 4.326, 1.819], [4.852, 1.002, 8.126], [7.429, 5.891, 6.287], [7.616, 8.872, 6.892], [2.815, 4.756, 10.84], [1.093, 2.972, 4.388], [4.316, 9.184, 7.788], [7.394, 1.555, 5.974], [4.93, 9.618, 3.744], [7.056, 4.458, 0.967], [6.405, 8.3, 9.226], [5.479, 3.575, 10.048], [9.207, 6.952, 1.899], [9.013, 0.102, 8.019], [1.138, 7.046, 8.452], [8.784, 9.853, 0.389], [8.752, 7.232, 10.021], [7.699, 2.055, 8.69], [3.75, 6.572, 1.414], [8.133, 2.221, 0.517], [8.077, 1.184, 3.183], [9.896, 6.255, 7.104], [10.296, 8.317, 5.038], [9.921, 0.626, 5.314], [3.136, 2.797, 8.986], [4.081, 5.21, 5.468], [5.977, 0.878, 1.826], [5.59, 10.602, 5.973], [0.17, 9.398, 7.333], [7.98, 9.666, 4.429], [0.329, 6.446, 0.006], [6.994, 4.449, 3.572], [2.587, 10.549, 5.8], [6.358, 7.314, 3.267], [5.43, 7.507, 5.992], [1.33, 8.159, 1.448], [10.798, 1.197, 1.884], [0.508, 9.513, 10.283], [2.708, 1.835, 2.591], [2.687, 5.048, 3.338], [10.233, 1.355, 9.966], [5.025, 9.47, 1.029], [2.143, 10.589, 1.238], [2.657, 7.875, 6.569], [0.317, 1.65, 7.218], [10.01, 9.018, 2.671], [5.83, 3.705, 7.111], [6.359, 6.812, 0.606]], "Si": [[9.958, 7.535, 3.463], [7.102, 7.068, 9.961], [2.918, 6.027, 4.659], [8.841, 5.124, 6.555], [1.837, 9.264, 0.378], [2.075, 3.599, 9.919], [1.528, 0.795, 2.278], [3.642, 1.273, 9.201], [5.361, 0.114, 0.528]], "Zr": [[1.706, 6.06, 1.495], [7.2, 7.717, 5.18], [8.935, 2.122, 7.032], [1.448, 1.301, 5.527], [6.393, 0.198, 4.012], [4.886, 4.894, 0.487], [5.306, 1.991, 6.358], [3.086, 7.703, 8.6], [10.744, 4.403, 3.758], [9.968, 8.273, 0.545], [3.952, 9.174, 5.603], [9.307, 9.797, 6.32], [0.713, 7.441, 6.504], [7.012, 2.869, 2.384], [7.554, 5.891, 2.359], [5.398, 5.621, 7.038], [6.079, 9.892, 8.087], [7.438, 3.779, 9.714], [4.741, 8.046, 2.331], [10.433, 5.672, 9.185], [3.595, 3.177, 3.675], [8.363, 0.62, 10.173], [9.731, 0.075, 3.349], [0.429, 0.178, 8.703], [10.302, 2.977, 0.754]]}}, "structure_relaxed_by_dft": {"cubic_cell_side_angstrom": 10.826, "positions_angstrom": {"O": [[8.809, 6.525, 4.2], [9.379, 4.35, 10.366], [8.738, 4.126, 7.863], [3.401, 7.473, 4.064], [9.115, 3.823, 2.543], [5.492, 2.075, 4.15], [3.024, 8.686, 10.292], [9.397, 3.994, 5.501], [3.362, 2.3, 5.575], [2.371, 0.321, 8.848], [1.302, 2.631, 0.023], [6.348, 10.775, 10.047], [1.022, 0.164, 3.736], [6.852, 5.708, 9.059], [4.216, 6.106, 8.574], [1.439, 5.844, 5.408], [4.126, 0.966, 10.701], [4.808, 3.618, 2.013], [0.426, 6.504, 3.233], [0.98, 4.353, 8.869], [0.633, 4.312, 1.86], [4.847, 0.995, 8.121], [7.406, 5.861, 6.272], [7.577, 8.853, 6.86], [2.792, 4.768, 10.784], [0.985, 2.966, 4.409], [4.314, 9.156, 7.747], [7.381, 1.516, 5.945], [4.993, 9.544, 3.742], [7.001, 4.432, 0.928], [6.391, 8.291, 9.212], [5.453, 3.552, 9.961], [9.217, 6.953, 1.913], [8.994, 0.067, 8.031], [1.12, 7.079, 8.444], [8.757, 9.838, 0.431], [8.745, 7.23, 10.001], [7.689, 2.027, 8.662], [3.782, 6.525, 1.415], [8.108, 2.221, 0.533], [8.077, 1.213, 3.187], [9.876, 6.234, 7.072], [10.26, 8.311, 5.029], [9.897, 0.641, 5.33], [3.121, 2.802, 8.948], [4.055, 5.17, 5.473], [5.971, 0.85, 1.837], [5.567, 10.598, 5.953], [0.182, 9.388, 7.312], [8.0, 9.657, 4.416], [0.337, 6.427, 0.015], [6.833, 4.452, 3.561], [2.598, 10.528, 5.757], [6.447, 7.275, 3.248], [5.442, 7.463, 5.968], [1.386, 8.138, 1.448], [10.756, 1.236, 1.911], [0.517, 9.508, 10.284], [2.662, 1.873, 2.617], [2.694, 5.028, 3.327], [10.203, 1.338, 9.973], [4.97, 9.442, 1.034], [2.122, 10.598, 1.249], [2.663, 7.82, 6.537], [0.303, 1.658, 7.229], [10.04, 9.004, 2.658], [5.853, 3.686, 7.096], [6.382, 6.811, 0.623]], "Si": [[9.972, 7.521, 3.455], [7.092, 7.064, 9.95], [2.903, 6.002, 4.657], [8.818, 5.099, 6.542], [1.862, 9.264, 0.387], [2.047, 3.626, 9.848], [1.503, 0.815, 2.301], [3.635, 1.283, 9.191], [5.333, 0.104, 0.538]], "Zr": [[1.729, 6.041, 1.495], [7.211, 7.656, 5.15], [8.926, 2.122, 6.988], [1.443, 1.325, 5.533], [6.404, 0.193, 4.017], [4.876, 4.871, 0.441], [5.287, 1.979, 6.347], [3.089, 7.692, 8.581], [10.699, 4.46, 3.782], [9.961, 8.273, 0.555], [3.948, 9.142, 5.571], [9.274, 9.786, 6.327], [0.709, 7.434, 6.493], [6.954, 2.846, 2.383], [7.618, 5.786, 2.336], [5.385, 5.596, 7.029], [6.072, 9.878, 8.063], [7.413, 3.757, 9.67], [4.807, 7.987, 2.323], [10.401, 5.686, 9.166], [3.638, 3.188, 3.656], [8.334, 0.62, 10.171], [9.702, 0.066, 3.368], [0.424, 0.173, 8.704], [10.251, 2.992, 0.773]]}}, "run_times": ["melt and quench on the learned potential PET-MAD-S 1.6 (with VASP's single points, to correct its pressure), 6 runs (99 to 102 atoms): 4,096 to 9,321 s each on 4 vCPUs (AMD EPYC, Intel Xeon).", "r²SCAN+rVV10 relaxation in VASP, 6 runs (99 to 102 atoms): 292 to 4,348 s each on 16 vCPUs (AMD EPYC).", "r²SCAN response to a field in VASP, 4 runs (99 to 102 atoms): 1,858 to 2,506 s each on 16 vCPUs (AMD EPYC, Intel Xeon).", "r²SCAN+rVV10 force constants in VASP, 4 runs (99 to 102 atoms): 558 to 764 s each on 16 vCPUs (AMD EPYC).", "r²SCAN+rVV10 elastic constants in VASP, 5 runs (99 to 102 atoms): 714 to 1,518 s each on 16 vCPUs (AMD EPYC, Intel Xeon).", "HSE06 levels in VASP, 4 runs (99 to 102 atoms): 163 to 373 s each on 16 vCPUs (AMD EPYC, Intel Xeon).", "r²SCAN optical spectrum in VASP, 4 runs (99 to 102 atoms): 785 to 1,400 s each on 16 vCPUs (AMD EPYC, Intel Xeon).", "r²SCAN+rVV10 elastic constants in VASP, with no result: 1,217 s on 16 vCPUs (AMD EPYC)."]}